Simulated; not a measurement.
{"formula": "NaSr2AcTe4", "space_group": "P2/m", "property": "orbital make-up of the electronic states", "method": {"name": "r²SCAN+rVV10, with Löwdin's projections of the states", "program": "our DFT code", "known_error": "In our tests on 61 crystals, our DFT code and VASP agreed within 0.05 eV on a centre and 1 point on a share nine times in ten, but another choice of orbitals often changes a share by 10 to 60% of itself, and typically moves a centre by 0.1 eV, or by 0.3 for an early metal's d and 0.7 for a metal's p."}, "notes": ["Our DFT code projects the states on free atoms' orbitals, made orthogonal by Löwdin's method, and our own script averages over energy, so counts and shares are approximate.", "A shell's centre is the mean energy of the middle 80% of its filled states, over all its element's atoms, and its marks are the means around their 10% and 90% points. Its count includes its share of the bonds, so a formally empty shell has one too.", "Energies are from the valence-band top, and states are counted down to −12 eV, or −17 for Ac 6d, Te 5s and Te 5p. A shell may have gaps between its marks, so its centre is a mean and needn't be a level. Weight in a distant band can pull a mark far out, and the centre too.", "The shares of the highest filled and the lowest empty state are means over any states that are degenerate with them. Those within 0.3 eV can differ, since a flatter band nearby can outweigh that state.", "The rest of the states lies in shells that aren't named, such as most elements' outer s, or in no orbital, as between the atoms. Most metals' empty p shells aren't projected on, so their neighbours' counts and shares take in part of that weight.", "The empty d shell of Sr is projected on for the shares, and not for the counts.", "The d shells of Sr and Ac are wide enough to take in part of the neighbours' states, so their weight in the filled states can be too high.", "The f shell of Ac is empty in the free atom, so its count is mixed in from other states, and its weight in the filled states depends much on the projection.", "These states are calculated without spin–orbit coupling, which would split Te 5p.", "The remaining notes are on the crystal's structure and ground state.", "The gap in r²SCAN+rVV10 is typically 20 to 30% too narrow, by our tests.", "With spin–orbit coupling a gap in r²SCAN+rVV10 is usually too narrow, so it needn't be nearer the real one than the gap without."], "values": {"filled_shells": {"Ac 6d": {"electrons_per_atom": 1.9, "centre_eV": null, "lower_mark_eV": null, "upper_mark_eV": -1.0}, "Ac 5f": {"electrons_per_atom": 0.5, "centre_eV": -2.08, "lower_mark_eV": -9.6, "upper_mark_eV": -0.5}, "Te 5s": {"electrons_per_atom": 1.8, "centre_eV": -9.77, "lower_mark_eV": -10.2, "upper_mark_eV": -9.4}, "Te 5p": {"electrons_per_atom": 5.1, "centre_eV": -1.37, "lower_mark_eV": -2.5, "upper_mark_eV": -0.5}}, "shares_within_0.3_eV_of_the_valence_band_top_percent": {"Te 5p": 90, "Sr 4d": 3, "Ac 5f": 2, "Ac 6d": 2, "the rest": 2}, "shares_within_0.3_eV_of_the_conduction_band_bottom_percent": {"Ac 6d": 59, "Sr 4d": 33, "Te 5p": 3, "Ac 5f": 1, "the rest": 3}, "shares_of_the_highest_filled_state_percent": {"Te 5p": 95, "Ac 5f": 4, "the rest": 1}, "shares_of_the_lowest_empty_state_percent": {"Ac 6d": 58, "Sr 4d": 38, "Te 5p": 1, "the rest": 3}}, "structure": {"cell": {"a": 8.074, "b": 4.73, "c": 8.135, "beta": 109.02}, "sites": [["Na", "1a", 0, 0, 0], ["Sr", "1f", 0, 0.5, 0.5], ["Sr", "1g", 0.5, 0, 0.5], ["Ac", "1e", 0.5, 0.5, 0], ["Te", "2m", 0.248, 0, 0.7527], ["Te", "2n", 0.2507, 0.5, 0.2491]], "relaxed_in": "r²SCAN+rVV10", "starting_structure": "a calculated one from the Alexandria database"}, "ground_state": {"method": "r²SCAN+rVV10", "program": "our DFT code", "energy_above_hull_meV_per_atom": 19, "magnetic_order": "none"}, "repeats": [{"of": "the analysis of the shells", "report": ["Where the record gives no value, any figure that this repeat has for it isn't a value either.", "Our own script projected VASP's r²SCAN+rVV10 states of our DFT code's structure on free atoms' orbitals, made orthogonal by Löwdin's method, so counts and shares are approximate.", "Filled states per atom, of the shells that this analysis covers, with their centre, and in brackets their mean energies around the 10% and the 90% mark: Ac 6d, 1.9 electrons at −2.70 eV (−9.87 to −0.99); Ac 5f, 0.5 electrons at −1.93 eV (−9.03 to −0.46); Te 5s, 1.8 electrons at −9.77 eV (−10.24 to −9.36); Te 5p, 5.0 electrons at −1.37 eV (−2.45 to −0.48).", "Energies are from the valence-band top, and states are counted down to −12 eV, or −17 for Ac 6d, Te 5s and Te 5p. A shell may have gaps between its marks, and a little weight in a distant band can pull either one far out. The d shell of Ac is wide enough to take in part of its neighbours' states, so its count can be too high. The f shell of Ac is empty in the free atom, so what is counted in it is mixed in from other states, and depends much on the projection."]}, {"of": "the analysis of the band edges", "report": ["Where the record gives no value, any figure that this repeat has for it isn't a value either.", "Our own script projected VASP's r²SCAN+rVV10 states of our DFT code's structure on free atoms' orbitals, made orthogonal by Löwdin's method, so counts and shares are approximate.", "States within 0.3 eV of the valence-band top: 90% Te 5p, 3% Sr 4d, 2% Ac 5f and 2% Ac 6d. The highest filled state itself is 95% Te 5p and 4% Ac 5f. The d shell of Sr is wide enough to take in part of its neighbours' states, so its share can be too high. The f shell of Ac is empty in the free atom, so its share depends much on the projection.", "States within 0.3 eV of the conduction-band bottom: 60% Ac 6d, 33% Sr 4d, 3% Te 5p, 1% Ac 5f and 3% in other orbitals. The lowest empty state itself is 59% Ac 6d, 37% Sr 4d and 1% Te 5p.", "The analysis covers only Sr 4d, Ac 6d, Ac 5f, Te 5s and Te 5p, so any other shell, such as the s of Na, Sr and Ac, counts among the other orbitals, however large its part."]}], "notes_on_the_results": {"notes": ["Part of Ac 6d lies far down, among the s bands, which pull its lower mark down to −9.9 eV, and can pull its centre too, which comes out at −2.75 eV, so neither is given as a value."]}, "run_times": {"this_property": ["Our DFT code, r²SCAN+rVV10 single point with density of states, 2 runs (8 atoms, 96 k-points, 768-point k-mesh for the density of states): 27 to 58 s each on 16 vCPUs.", "Of these, the runs added for the analysis of the shells (methods run: r²SCAN+rVV10) used 15 vCPU-minutes.", "Of these, the runs added for the analysis of the band edges (methods run: r²SCAN+rVV10) used 7.2 vCPU-minutes.", "A calculation may also rest on runs that weren't added for it."]}}